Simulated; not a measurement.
{"formula": "AgNO2", "space_group": "Imm2", "property": "surface energy and band edges", "of": {"face": "(1 0 0)", "termination": "AgNO2, with AgNO2 at 1.58 Å beneath it as cut"}, "method": {"name": "r²SCAN+rVV10 on a slab, with HSE06 for the band edges that are marked so", "program": "dft", "known_error": "In our tests on ten faces, ionisation energies were on average 0.4 eV off in HSE06 and 0.8 in r²SCAN, and up to 1.1 and 1.7 too low (MgO), and seven faces' affinities 0.3 and 0.4 eV off on average, and up to 0.9 and 1.2; the surface energy is untested."}, "notes": ["The cut breaks only long contacts, 12.3 Ag–O (2.67 Å) per nm², for the two new faces together.", "The slab is bare and stoichiometric. A learned potential (PET-OMat) chose its cut and starting positions, from which r²SCAN+rVV10 relaxed it, with its middle held. A reconstruction may have been missed.", "The remaining notes are on the crystal's structure and ground state.", "r²SCAN+rVV10 puts Cu's and Ag's filled d levels too high, so such a compound's gap is typically 0.8 to 1.5 eV too narrow, and can close."], "caution": "Some of these results are doubtful; see the notes after them.", "values": {"surface_energy_J_per_m2": 0.28, "ionisation_energy_eV": 5.72, "electron_affinity_eV": 4.37, "ionisation_energy_hse06_eV": 6.45, "electron_affinity_hse06_eV": 3.78, "gap_at_face_eV": 1.35, "tensile_surface_stress_averaged_over_directions_N_per_m": 0.5, "outer_atoms_move_out_from_slab_middle_A": {"Ag": -0.21, "N": 0.08, "O": 0.07}}, "structure": {"cell": {"a": 3.159, "b": 6.336, "c": 5.115}, "sites": [["Ag", "2a", 0, 0, 0], ["N", "2a", 0, 0, 0.4414], ["O", "4d", 0, 0.1662, 0.5738]], "relaxed_in": "r²SCAN+rVV10", "starting_structure": "a measured one from the Crystallography Open Database", "slab": {"atoms": 44, "thickness_A": 17.4, "surface_cell": {"a": 5.11, "b": 6.34, "gamma": 90.0}}}, "ground_state": {"method": "r²SCAN+rVV10", "program": "dft", "energy_above_hull_meV_per_atom": 103, "magnetic_order": "none"}, "notes_on_the_results": {"notes": ["Relaxed in a learned potential, the crystal itself gains a little by distorting, which may have lowered this surface energy by up to 0.02 J/m².", "The remaining notes are on the crystal's structure and ground state.", "Its volume ends 9% smaller and its cell's a ends 10% shorter than in the measured structure from which it began, which is beyond the usual error.", "The crystal's strongest bonds, judged by their lengths, formed chains before its relaxation, and now form a three-dimensional network."]}, "run_times": {"this_property": ["The learned potential PET-OMat, first guess at the structure, which DFT may not use (4 atoms): 10 s on 4 vCPUs (AMD EPYC).", "The learned potential PET-OMat, screening and relaxations of candidate slabs, 2 runs (at most 128 atoms): 65 s (1 face) and 3.8 min (12 faces) on 16 vCPUs (AMD EPYC).", "r²SCAN+rVV10 relaxation in a fixed cell, 2 runs (12 k-points, cell with vacuum): 19 s (28 atoms, 6 steps) and 25 s (44 atoms, 5 steps) on 16 vCPUs (AMD EPYC).", "r²SCAN+rVV10 single point, 3 runs: from 6 s (4 atoms, 256 k-points) to 32 s (28 atoms, 16 k-points, cell with vacuum) on 4 vCPUs (AMD EPYC), summing to 55 s.", "r²SCAN+rVV10 single point (44 atoms, 16 k-points, cell with vacuum): 12 s on 16 vCPUs (AMD EPYC).", "r²SCAN+rVV10 single point with band energies (44 atoms, 16 k-points, bands at 22 k-points, cell with vacuum): 35 s on 16 vCPUs (AMD EPYC).", "r²SCAN+rVV10 single point with band energies, 2 runs (4 atoms, bands at 1 k-point): 5 s (360 k-points) and 5 s (144 k-points) on 4 vCPUs (AMD EPYC).", "HSE06 single point with band energies (4 atoms, 360 k-points, bands at 2 k-points): 18 s on 16 vCPUs (AMD EPYC).", "HSE06 single point (28 atoms, 6 k-points, cell with vacuum): 28 s on 16 vCPUs (AMD EPYC).", "Together these used 2.0 vCPU-hours."]}}